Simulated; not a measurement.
{"formula": "CoRu7", "space_group": "P-6m2", "property": "thermal expansion", "method": {"name": "the quasi-harmonic approximation to first order (Grüneisen's relation), by finite displacements in r²SCAN", "program": "The DFT code for the forces and stresses, with our own scripts for the phonons and their sums", "known_error": "In our test of r²SCAN on 24 metals, mostly elements, the mean coefficient near 300 K was typically 10% from the measured one, and nine in ten were within 27%, while along an axis r²SCAN and PBEsol differed by up to 7 × 10⁻⁶/K in seven metals, and by 17 in a layered one."}, "notes": ["The phonons are frozen waves at 4 special wavevectors, in supercells of up to 32 atoms, with the crystal pulled and pushed by up to 0.8%.", "The modes and the stiffness are kept as at 0 K, so above 300 K a real crystal's coefficient usually rises further than these do.", "The full quasi-harmonic approximation, which lets the crystal soften as it swells and here, as a simplification, takes each frequency as a straight line in the strain, is no surer than the first order.", "The listed modes are at the volume of 0 K, and their Grüneisen parameters are for pressure from all sides. A single mode's is less sure than a group's, above all at a low frequency.", "In a metal the axes are much less sure than their mean.", "Left out are defects, melting and other changes of phase, and any anharmonicity beyond the modes' shift with strain.", "The spins are held in their order of 0 K at every temperature, so the change of volume as that order is lost, as in Invar, is left out too, as is their heat capacity.", "Heat's excitation of an ion's low-lying d or f levels isn't calculated, so where such levels are unequally filled the axes can be far off.", "In our test of r²SCAN on magnetic metals, the mean coefficient was 1% too high for Fe, 18% too high for Co, 19% too low for Ni (against values from memory), and 2.4 times the measured one for Cr, which is near its Néel point.", "A mean coefficient is over the directions, and at one temperature unless a range is named. The bulk moduli are Reuss's bound. Those at 0 and 300 K are the static lattice's at those temperatures' volumes, so they have only the softening that comes from swelling. The modes are grouped by frequency, and their Grüneisen parameters are weighted by heat capacity. Those, the thermal pressures and any compliances are at the volume of 0 K with zero-point motion, and the mean coefficient is the thermal pressure over three times the modulus there.", "Wavevectors q are in the reciprocal axes of the conventional cell.", "The remaining notes are on the crystal's structure and ground state.", "r²SCAN puts the magnetic metals Cr, Fe and Co too low in energy beside many of their compounds, so one that has been made can seem unstable, most of all where that element is among its competing phases.", "r²SCAN can give a metal moments that are too large, or that the real one lacks, and can choose the wrong order."], "caution": "The crystal's structure or ground state is in some doubt; see the notes after the results.", "values": {"mean_linear_expansion_at_300_K_1e-6_per_K": 7.2, "expansion_by_axis_at_300_K_1e-6_per_K": {"a": 6.2, "b": 6.2, "c": 9.1}, "thermal_pressure_by_axis_at_300_K_MPa_per_K": {"a": 6.1, "b": 6.1, "c": 7.8}, "compliances_at_0_K_per_TPa": {"S11 + S12": 1.6, "S13": -0.46, "S33": 1.9}, "mean_linear_expansion_by_temperature_1e-6_per_K": {"100 K": 4.2, "200 K": 6.5, "300 K": 7.2, "400 K": 7.5, "500 K": 7.6, "700 K": 7.8, "1000 K": 8.0, "1300 K": 8.2}, "mean_linear_expansion_from_300_to_1000_K_1e-6_per_K": 7.7, "fully_quasi_harmonic_expansion_at_300_K_1e-6_per_K": 7.5, "electrons_part_of_expansion_1e-6_per_K": 0.1, "mean_gruneisen_parameter_at_300_K": 2.21, "mean_frequency_by_third_of_the_modes_cm-1": {"lowest": 143, "middle": 195, "highest": 239}, "gruneisen_parameter_by_third_of_the_modes": {"lowest": 2.0, "middle": 2.3, "highest": 2.4}, "part_of_mean_expansion_by_third_of_the_modes_1e-6_per_K": {"lowest": 2.2, "middle": 2.4, "highest": 2.5}, "thermal_pressure_at_300_K_MPa_per_K": 6.6, "zero_point_swelling_percent_of_volume": 0.32, "volume_at_300_K_Å3_per_atom": 13.27, "density_at_300_K_g_per_cm3": 11.99, "static_bulk_modulus_GPa": 310, "bulk_modulus_at_0_K_GPa": 306, "bulk_modulus_at_300_K_GPa": 301, "heat_capacity_at_constant_pressure_at_300_K_J_per_K_mol_atoms": 24.2, "specific_heat_at_300_K_J_per_g_K": 0.252, "electrons_part_of_heat_capacity_J_per_K_mol_atoms": 0.7, "calculated_wavevectors": [{"at": "q = (1/4, 0, 0)", "percent_of_zone": 25.0, "modes_as_cm-1_and_gruneisen_parameter": [[64, 1.6], [65, 1.7], [113, 2.1], [126, 1.9], [145, 2.2], [154, 2.3], [156, 1.8], [165, 2.0], [173, 2.21], [186, 2.93], [187, 2.81], [196, 2.32], [197, 2.49], [198, 2.86], [198, 2.46], [207, 2.24], [213, 2.29], [213, 2.56], [214, 2.51], [224, 2.57], [229, 2.52], [230, 2.55], [246, 2.53], [249, 2.79]]}, {"at": "q = (1/4, 1/4, 0)", "percent_of_zone": 25.0, "modes_as_cm-1_and_gruneisen_parameter": [[105, 1.6], [113, 1.8], [138, 2.0], [144, 1.8], [146, 1.8], [155, 1.9], [165, 2.2], [176, 2.22], [185, 2.14], [185, 2.79], [190, 2.35], [196, 2.34], [200, 2.7], [211, 2.12], [213, 2.27], [214, 2.87], [222, 2.64], [222, 2.11], [222, 2.17], [228, 2.26], [235, 2.28], [239, 2.2], [239, 2.8], [257, 2.33]]}, {"at": "q = (1/4, 0, 1/2)", "percent_of_zone": 25.0, "modes_as_cm-1_and_gruneisen_parameter": [[136, 2.1], [140, 1.9], [144, 1.8], [150, 1.9], [154, 1.8], [155, 2.0], [155, 2.3], [164, 2.1], [164, 2.3], [177, 1.89], [183, 2.04], [183, 2.23], [198, 2.19], [198, 2.28], [203, 2.15], [208, 2.21], [214, 2.28], [228, 2.24], [234, 2.52], [242, 2.43], [248, 2.71], [256, 2.57], [265, 2.36], [267, 2.49]]}, {"at": "q = (1/4, 1/4, 1/2)", "percent_of_zone": 25.0, "modes_as_cm-1_and_gruneisen_parameter": [[137, 1.9], [140, 1.9], [155, 2.2], [157, 2.1], [159, 2.0], [162, 2.1], [163, 2.1], [176, 1.8], [177, 1.73], [184, 2.16], [189, 2.07], [199, 2.01], [202, 1.94], [207, 1.92], [223, 2.35], [227, 2.36], [230, 2.26], [231, 2.34], [239, 2.58], [247, 2.35], [250, 2.27], [260, 2.33], [262, 2.37], [263, 2.22]]}]}, "structure": {"cell": {"a": 5.368, "c": 4.224}, "sites": [["Co", "1a", 0, 0, 0], ["Ru", "1d", "1/3", "2/3", 0.5], ["Ru", "3j", 0.5001, 0.4999, 0], ["Ru", "3k", 0.838, 0.162, 0.5]], "relaxed_in": "r²SCAN", "starting_structure": "an ordered model of a disordered alloy, made by putting other elements into a structure from the Materials Project or the Crystallography Open Database and relaxing it with the learned potential PET-OMat"}, "ground_state": {"method": "r²SCAN", "program": "dft", "energy_above_hull_meV_per_atom": 77, "magnetic_order": "antiferromagnetic"}, "notes_on_the_results": {"notes": ["As a check, a set that samples the zone more coarsely (one special wavevector, in a supercell of 32 atoms) gives a mean coefficient of 7.2 × 10⁻⁶/K and a mean Grüneisen parameter of 2.22. Along an axis the two sets' coefficients differ by up to 0.7 × 10⁻⁶/K. Both sets were chosen by the learned potential PET-OMat, which gives 7.4 × 10⁻⁶/K for the mean coefficient, on a structure that the potential relaxed and DFT didn't.", "In the coarser set of wavevectors, the Grüneisen parameters of the groups of modes differ by up to 0.16, and their mean frequencies by up to 2%.", "No mode at these wavevectors has a negative Grüneisen parameter.", "In DFT the crystal has no imaginary mode at the wavevectors that were calculated for these numbers, near the volume that zero-point motion gives it. The electrons are smeared by 0.25 eV, which can hide an instability that comes from states near the Fermi level. The crystal is stable throughout the zone in the learned potential PET-OMat, on a structure that the potential relaxed and DFT didn't.", "A separate calculation of its harmonic spectrum, by frozen waves, found no imaginary mode at its own wavevectors.", "The remaining notes are on the crystal's structure and ground state.", "A non-collinear magnetic order, of which none was calculated, is likely to be lower."]}, "run_times": {"this_property": ["The learned potential PET-OMat, relaxation, and quasi-harmonic phonons in supercells (8-atom unit cell): 76 s on 4 vCPUs (Intel Xeon).", "r²SCAN single point, 142 runs (spin-polarised): from 42 s (16 atoms, 432 k-points) to 7.8 min (32 atoms, 72 k-points, 549 eV cutoff) on 16 vCPUs, summing to 5.3 h.", "Together these used 85 vCPU-hours."]}}